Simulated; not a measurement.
{"material": "Ca₀.₅Pb₀.₅ZrO₃/Sr₀.₅Ca₀.₅Zr₀.₇₅Ti₀.₂₅O₃ on Sr₀.₅Ca₀.₅Zr₀.₇₅Ti₀.₂₅O₃(001)", "family": "junctions of perovskite oxides", "design": {"substrate": "Sr0.5Ca0.5Zr0.75Ti0.25O3", "face": "001", "first": "Ca0.5Pb0.5ZrO3", "second": "Sr0.5Ca0.5Zr0.75Ti0.25O3"}, "junction": "Ca₀.₅Pb₀.₅ZrO₃/Sr₀.₅Ca₀.₅Zr₀.₇₅Ti₀.₂₅O₃ on Sr₀.₅Ca₀.₅Zr₀.₇₅Ti₀.₂₅O₃(001)", "structure": "perovskite", "substrate": "Sr₀.₅Ca₀.₅Zr₀.₇₅Ti₀.₂₅O₃", "face": "(001)", "method": {"program": "dft", "version": "0.2.0 for most permittivities and relaxations of superlattices", "settings": "PAW at 520 eV. Each layer is relaxed in r²SCAN as a strained bulk crystal. Its band edges are those of a dielectric-dependent hybrid, which is PBE0 with its share of exact exchange set once to the inverse of the layer's electronic permittivity in r²SCAN. r²SCAN adds the shifts from a finer k-mesh and from spin–orbit coupling. The potentials at the atoms of an r²SCAN superlattice line up the two layers, whose middles are held while the interfaces relax, and the barriers are the mean of its two interfaces'."}, "check_against_measurements": {"summary": "The barrier for holes was compared with five measured junctions (Schafranek et al., 2011; Treske et al., 2015; Baniecki et al., 2017; Kim et al., 2019; Hoffmann et al., 2026), which are too few for a verdict. Two of the five are photoemission values that their authors think 0.3 and 0.4 eV too small, and two more junctions were left out since laboratories disagree. Its mean error was 0.58 eV in a value, more than the measured values' mean size of 0.34 eV, and 0.43 eV in a change between two junctions, which beats predicting no change (0.73 eV) only through one of the five. Two barriers calculated as 1.1 eV were measured as 0.16 and 0.30 eV, and one calculated as −0.54 eV as 0.15 eV. HSE06, which hadn't been chosen beforehand, did better on the same five, with 0.37 eV in a value and 0.16 eV in a change. The barrier for electrons did worse than predicting no change, with a mean error of 1.2 eV on six junctions, whose values were derived from valence offsets and gaps, or from tunnelling fits that their authors call underestimates (Kim et al., 2017 and 2019; Cho et al., 2021). Alloys and the gaps are unchecked.", "properties": {"barrier for holes": {"bar": "missed, with too few cases, an error in a change of 0.43 eV, against a bar of 0.35 and 0.73 for predicting no change, and an error in a value of 0.58 eV, against a bar of 0.17", "least_change_taken_as_resolved": "0.75 eV"}}, "failed": {"barrier for electrons": "an error in a change of 0.83 eV, against a bar of 0.13 and 0.27 for predicting no change"}}, "warnings": "An alloy is one small ordered cell, the interfaces are undoped, and the atoms don't vibrate. Whether a layer could be grown, or would relax its strain, separate or take another structure, is untested. Each bulk layer keeps a centre of inversion, so a ferroelectric is calculated unpolarised. The superlattice's free planes can polarise. In five junctions with a titanate, barring their moves in the plane changed the r²SCAN line-up by up to 0.05 eV. Relaxed in the DFT code's r²SCAN, eleven alloys' lattice constants lay from 0.1% below to 0.8% above the interpolated ones, so an alloy's strains can be out by that much. Two B cations in equal amounts are in rock-salt order, whose gap may be far from a random alloy's. The layers share an AO plane at one interface and a BO₂ plane at the other, and the barriers are the mean of the two. Those planes leave no charge even where the cations' valences differ, so any electron gas is left out.", "definitions": "The barrier for electrons is the second layer's conduction edge less the first's, and that for holes is the first's valence edge less the second's. Of the four methods, the last is the result, and the only one that the check against measurements speaks of. The substrate only sets the lattice in the plane. Strain is positive under tension, against a lattice that in an alloy is interpolated linearly between calculated ones.", "barriers_from_the_first_layer_into_the_second_eV": {"r²SCAN": {"electrons": -1.016, "holes": 0.996}, "HSE06": {"electrons": -0.915, "holes": 1.288}, "dielectric-dependent hybrid": {"electrons": -0.843, "holes": 1.37}, "that hybrid with spin–orbit coupling": {"electrons": -0.808, "holes": 1.378}}, "calculated_alignment": "staggered (type II)", "layers": [{"material": "Ca₀.₅Pb₀.₅ZrO₃", "is_an_ordered_model_of_an_alloy": true, "strains_along_the_cell_vectors_in_the_plane_percent": [-1.49, -1.49], "principal_strains_in_the_plane_percent": [-1.49, -1.49], "strain_along_the_growth_percent": 1.29, "mean_bonds_A": {"Zr–O": 2.094}, "mean_B_O_B_angles_degrees": {"in the plane": 149.4, "across the plane": 152.4}, "electronic_permittivity_r2scan": 5.04, "share_of_exact_exchange": 0.198, "orbitals_of_the_edges_r2scan": {"valence": {"O 2p": 0.733, "Pb 6s": 0.257, "Pb 6p": 0.006}, "conduction": {"O 2p": 0.012, "Zr 4d": 0.953, "Pb 6p": 0.028}}, "gap_eV": {"r²SCAN": 3.287, "HSE06": 4.034, "dielectric-dependent hybrid": 4.349, "that hybrid with spin–orbit coupling": 4.305}, "structure_before_relaxing_A": {"symbols": ["O", "O", "O", "O", "O", "O", "O", "O", "O", "O", "O", "O", "Zr", "Zr", "Zr", "Zr", "Ca", "Pb", "Ca", "Pb"], "cell": [[5.672, 0.0, 0.0], [0.0, 5.672, 0.0], [0.0, 0.0, 8.217865]], "positions": [[1.2762, 1.5598, -0.205422], [4.1122, 1.2762, 0.205422], [1.5598, 4.3958, -0.205422], [4.3958, 4.1122, 0.205422], [0.283633, 0.0, 2.054466], [2.552367, 2.836, 2.054466], [1.2762, 1.5598, 4.314355], [4.1122, 1.2762, 3.90351], [1.5598, 4.3958, 4.314355], [4.3958, 4.1122, 3.90351], [-0.283633, 0.0, 6.163399], [3.119633, 2.836, 6.163399], [0.0, 0.0, 0.0], [2.836, 2.836, 0.0], [0.0, 0.0, 4.108933], [2.836, 2.836, 4.108933], [2.836, 0.0, 2.054466], [0.0, 2.836, 2.054466], [2.836, 0.0, 6.163399], [0.0, 2.836, 6.163399]]}, "structure_after_relaxing_A": {"symbols": ["O", "O", "O", "O", "O", "O", "O", "O", "O", "O", "O", "O", "Zr", "Zr", "Zr", "Zr", "Ca", "Pb", "Ca", "Pb"], "cell": [[5.672, 0.0, 0.0], [0.0, 5.672, 0.0], [0.0, 0.0, 8.24886]], "positions": [[1.159267, 1.675666, 7.915556], [3.93637, 1.105474, 0.407129], [1.73563, 4.566526, 7.841731], [4.512733, 3.996334, 0.333304], [0.531081, 0.005184, 2.062215], [2.421315, 3.079196, 2.062215], [1.159267, 1.675666, 4.457734], [3.93637, 1.105474, 3.717301], [1.73563, 4.566526, 4.531559], [4.512733, 3.996334, 3.791126], [5.140919, -0.005184, 6.186645], [3.250685, 2.592804, 6.186645], [-0.0, 0.0, -0.0], [2.836, 2.836, -0.0], [-0.0, 0.0, 4.12443], [2.836, 2.836, 4.12443], [2.86905, -0.214783, 2.062215], [-0.032416, 2.695739, 2.062215], [2.80295, 0.214783, 6.186645], [0.032416, 2.976261, 6.186645]]}}, {"material": "Sr₀.₅Ca₀.₅Zr₀.₇₅Ti₀.₂₅O₃", "is_an_ordered_model_of_an_alloy": true, "strains_along_the_cell_vectors_in_the_plane_percent": [0.0, 0.0], "principal_strains_in_the_plane_percent": [0.0, 0.0], "strain_along_the_growth_percent": 0.51, "mean_bonds_A": {"Zr–O": 2.093, "Ti–O": 1.989}, "mean_B_O_B_angles_degrees": {"in the plane": 152.8, "across the plane": 153.7}, "electronic_permittivity_r2scan": 4.55, "share_of_exact_exchange": 0.22, "orbitals_of_the_edges_r2scan": {"valence": {"O 2p": 0.987}, "conduction": {"O 2p": 0.024, "Zr 4d": 0.254, "Ti 3d": 0.717}}, "gap_eV": {"r²SCAN": 3.267, "HSE06": 4.407, "dielectric-dependent hybrid": 4.876, "that hybrid with spin–orbit coupling": 4.876}, "structure_before_relaxing_A": {"symbols": ["O", "O", "O", "O", "O", "O", "O", "O", "O", "O", "O", "O", "Zr", "Zr", "Zr", "Ti", "Sr", "Ca", "Sr", "Ca"], "cell": [[5.672, 0.0, 0.0], [0.0, 5.672, 0.0], [0.0, 0.0, 8.021]], "positions": [[1.2762, 1.5598, -0.200535], [4.1122, 1.2762, 0.200535], [1.5598, 4.3958, -0.200535], [4.3958, 4.1122, 0.200535], [0.283585, 0.0, 2.00525], [2.552415, 2.836, 2.00525], [1.2762, 1.5598, 4.211035], [4.1122, 1.2762, 3.809965], [1.5598, 4.3958, 4.211035], [4.3958, 4.1122, 3.809965], [-0.283585, 0.0, 6.01575], [3.119585, 2.836, 6.01575], [0.0, 0.0, 0.0], [2.836, 2.836, 0.0], [0.0, 0.0, 4.0105], [2.836, 2.836, 4.0105], [2.836, 0.0, 2.00525], [0.0, 2.836, 2.00525], [2.836, 0.0, 6.01575], [0.0, 2.836, 6.01575]]}, "structure_after_relaxing_A": {"symbols": ["O", "O", "O", "O", "O", "O", "O", "O", "O", "O", "O", "O", "Zr", "Zr", "Zr", "Ti", "Sr", "Ca", "Sr", "Ca"], "cell": [[5.672, 0.0, 0.0], [0.0, 5.672, 0.0], [-0.022793, 0.040037, 8.061712]], "positions": [[1.08457, 1.771667, 7.605783], [3.933282, 1.102019, 0.202466], [1.715925, 4.610018, 7.859246], [4.564637, 3.94037, 0.455929], [0.383623, 0.299228, 2.024839], [2.373722, 2.831406, 2.09064], [1.241926, 1.688382, 4.406814], [4.013744, 1.296723, 3.818591], [1.635463, 4.415314, 4.243121], [4.407281, 4.023655, 3.654898], [5.265584, -0.259191, 6.036873], [3.275485, 2.880631, 5.971072], [-0.0, 0.0, -0.0], [2.836, 2.836, -0.0], [-0.011396, 0.020019, 4.030856], [2.824604, 2.856019, 4.030856], [2.862238, -0.167984, 2.059979], [-0.007646, 2.679457, 2.117015], [2.786969, 0.208021, 6.001733], [-0.015147, 3.03258, 5.944697]]}}], "superlattice": {"thicknesses_A": {"Ca₀.₅Pb₀.₅ZrO₃": 22.7, "Sr₀.₅Ca₀.₅Zr₀.₇₅Ti₀.₂₅O₃": 26.2}, "atoms_held": [1, 3, 6, 8, 11, 14, 17, 20, 23, 26, 29, 31, 34, 36, 39, 42, 45, 48, 51, 53, 56, 59, 63, 66, 70, 73, 76, 79, 82, 85, 89, 92, 95, 98, 102, 105, 108, 111, 115, 118], "structure_before_relaxing_A": {"symbols": ["O", "O", "O", "O", "O", "O", "O", "O", "O", "O", "O", "O", "O", "O", "O", "O", "O", "O", "O", "O", "O", "O", "O", "O", "O", "O", "O", "O", "O", "O", "O", "O", "O", "Zr", "Zr", "Zr", "Zr", "Zr", "Zr", "Zr", "Zr", "Zr", "Zr", "Zr", "Ca", "Ca", "Ca", "Pb", "Pb", "Pb", "Ca", "Ca", "Pb", "Pb", "Pb", "O", "O", "O", "O", "O", "O", "O", "O", "O", "O", "O", "O", "O", "O", "O", "O", "O", "O", "O", "O", "O", "O", "O", "O", "O", "O", "O", "O", "O", "O", "O", "O", "O", "O", "O", "O", "O", "O", "O", "Zr", "Zr", "Zr", "Zr", "Zr", "Zr", "Zr", "Zr", "Zr", "Zr", "Ti", "Ti", "Ti", "Sr", "Sr", "Sr", "Ca", "Ca", "Ca", "Sr", "Sr", "Sr", "Sr", "Ca", "Ca", "Ca"], "cell": [[5.672, 0.0, 0.0], [0.0, 5.672, 0.0], [-0.074077, 0.13012, 48.884929]], "positions": [[1.08519, 1.805786, 48.551625], [1.159267, 1.675666, 7.915556], [1.159267, 1.675666, 16.164416], [3.93637, 1.105474, 8.655989], [3.93637, 1.105474, 16.904849], [1.661553, 4.696646, 48.4778], [1.73563, 4.566526, 7.841731], [1.73563, 4.566526, 16.090591], [4.512733, 3.996334, 8.582164], [4.512733, 3.996334, 16.831024], [0.531081, 5.677184, 2.062215], [0.531081, 5.677184, 10.311075], [0.531081, 5.677184, 18.559935], [2.421315, 3.079196, 2.062215], [2.421315, 3.079196, 10.311075], [2.421315, 3.079196, 18.559935], [1.159267, 1.675666, 4.457734], [1.159267, 1.675666, 12.706594], [1.159267, 1.675666, 20.955454], [3.93637, 1.105474, 3.717301], [3.93637, 1.105474, 11.966161], [3.93637, 1.105474, 20.215021], [1.73563, 4.566526, 4.531559], [1.73563, 4.566526, 12.780419], [1.73563, 4.566526, 21.029279], [4.512733, 3.996334, 3.791126], [4.512733, 3.996334, 12.039986], [4.512733, 3.996334, 20.288846], [5.140919, 5.666816, 6.186645], [5.140919, 5.666816, 14.435505], [3.250685, 2.592804, 6.186645], [3.250685, 2.592804, 14.435505], [3.250685, 2.592804, 22.684365], [-0.0, -0.0, 0.0], [-0.0, 5.672, 8.24886], [-0.0, 5.672, 16.49772], [2.836, 2.836, 8.24886], [2.836, 2.836, 16.49772], [-0.0, 5.672, 4.12443], [-0.0, 5.672, 12.37329], [-0.0, 5.672, 20.62215], [2.836, 2.836, 4.12443], [2.836, 2.836, 12.37329], [2.836, 2.836, 20.62215], [2.86905, 5.457217, 2.062215], [2.86905, 5.457217, 10.311075], [2.86905, 5.457217, 18.559935], [5.639584, 2.695739, 2.062215], [5.639584, 2.695739, 10.311075], [5.639584, 2.695739, 18.559935], [2.80295, 0.214783, 6.186645], [2.80295, 0.214783, 14.435505], [0.032416, 2.976261, 6.186645], [0.032416, 2.976261, 14.435505], [0.032416, 2.976261, 22.684365], [1.101665, 1.741639, 24.243864], [1.078872, 1.781676, 32.305576], [1.056079, 1.821713, 40.367288], [3.927584, 1.112028, 24.902259], [3.904791, 1.152065, 32.963971], [3.881998, 1.192102, 41.025683], [3.933282, 1.102019, 0.202466], [1.73302, 4.57999, 24.497327], [1.710227, 4.620027, 32.559039], [1.687434, 4.660064, 40.620751], [4.558939, 3.950379, 25.155722], [4.536146, 3.990416, 33.217434], [4.513353, 4.030453, 41.279146], [4.564637, 3.94037, 0.455929], [0.377925, 0.309237, 26.724632], [0.355132, 0.349274, 34.786344], [0.332339, 0.389311, 42.848056], [2.368024, 2.841415, 26.790433], [2.345231, 2.881452, 34.852145], [2.322438, 2.921489, 42.913857], [1.236228, 1.698391, 29.106607], [1.213435, 1.738428, 37.168319], [1.190642, 1.778465, 45.230031], [4.008046, 1.306732, 28.518384], [3.985253, 1.346769, 36.580096], [3.96246, 1.386806, 44.641808], [1.629765, 4.425323, 28.942914], [1.606972, 4.46536, 37.004626], [1.584179, 4.505397, 45.066338], [4.401583, 4.033664, 28.354691], [4.37879, 4.073701, 36.416403], [4.355997, 4.113738, 44.478115], [5.282679, 5.382781, 22.674954], [5.259886, 5.422818, 30.736666], [5.237093, 5.462855, 38.798378], [5.2143, 5.502892, 46.86009], [3.269787, 2.89064, 30.670865], [3.246994, 2.930677, 38.732577], [3.224201, 2.970714, 46.794289], [-0.005698, 5.682009, 24.699793], [-0.028491, 5.722046, 32.761505], [-0.051284, 5.762083, 40.823217], [2.830302, 2.846009, 24.699793], [2.807509, 2.886046, 32.761505], [2.784716, 2.926083, 40.823217], [2.836, 2.836, 0.0], [-0.017094, 5.702028, 28.730649], [-0.039887, 5.742065, 36.792361], [-0.06268, 5.782102, 44.854073], [2.818906, 2.866028, 28.730649], [2.796113, 2.906065, 36.792361], [2.77332, 2.946102, 44.854073], [2.85654, 5.514025, 26.759772], [2.833747, 5.554062, 34.821484], [2.810954, 5.594099, 42.883196], [-0.013344, 2.689466, 26.816808], [-0.036137, 2.729503, 34.87852], [-0.05893, 2.76954, 42.940232], [2.804064, 0.177993, 22.639814], [2.781271, 0.21803, 30.701526], [2.758478, 0.258067, 38.763238], [2.735685, 0.298104, 46.82495], [-0.020845, 3.042589, 30.64449], [-0.043638, 3.082626, 38.706202], [-0.066431, 3.122663, 46.767914]]}, "structure_after_relaxing_A": {"symbols": ["O", "O", "O", "O", "O", "O", "O", "O", "O", "O", "O", "O", "O", "O", "O", "O", "O", "O", "O", "O", "O", "O", "O", "O", "O", "O", "O", "O", "O", "O", "O", "O", "O", "Zr", "Zr", "Zr", "Zr", "Zr", "Zr", "Zr", "Zr", "Zr", "Zr", "Zr", "Ca", "Ca", "Ca", "Pb", "Pb", "Pb", "Ca", "Ca", "Pb", "Pb", "Pb", "O", "O", "O", "O", "O", "O", "O", "O", "O", "O", "O", "O", "O", "O", "O", "O", "O", "O", "O", "O", "O", "O", "O", "O", "O", "O", "O", "O", "O", "O", "O", "O", "O", "O", "O", "O", "O", "O", "O", "Zr", "Zr", "Zr", "Zr", "Zr", "Zr", "Zr", "Zr", "Zr", "Zr", "Ti", "Ti", "Ti", "Sr", "Sr", "Sr", "Ca", "Ca", "Ca", "Sr", "Sr", "Sr", "Sr", "Ca", "Ca", "Ca"], "cell": [[5.672, 0.0, 0.0], [0.0, 5.672, 0.0], [-0.074077, 0.13012, 48.884929]], "positions": [[1.022889, 1.836933, 48.406393], [1.159267, 1.675666, 7.915556], [1.153949, 1.681882, 16.147294], [3.93637, 1.105474, 8.655989], [3.930893, 1.102215, 16.890585], [1.568637, 4.617455, 48.553372], [1.73563, 4.566526, 7.841731], [1.734092, 4.568423, 16.083228], [4.512733, 3.996334, 8.582164], [4.513752, 3.99802, 16.822144], [0.541291, 5.679179, 2.070203], [0.531081, 5.677184, 10.311075], [0.532492, 5.717776, 18.5243], [2.42468, 3.038173, 2.053413], [2.421315, 3.079196, 10.311075], [2.415295, 3.061643, 18.529866], [1.16613, 1.663342, 4.475001], [1.159267, 1.675666, 12.706594], [1.151161, 1.690614, 20.944914], [3.934282, 1.089668, 3.721775], [3.93637, 1.105474, 11.966161], [3.924242, 1.118784, 20.224286], [1.734729, 4.553686, 4.518583], [1.73563, 4.566526, 12.780419], [1.69734, 4.55427, 20.868666], [4.512776, 3.994055, 3.764103], [4.512733, 3.996334, 12.039986], [4.475188, 4.038985, 20.240197], [5.13898, 5.657179, 6.18632], [5.140919, 5.666816, 14.435505], [3.2552, 2.593108, 6.184522], [3.250685, 2.592804, 14.435505], [3.213876, 2.783511, 22.679879], [0.004171, 0.026198, 0.036338], [0.0, 5.672, 8.24886], [-0.00414, 5.677542, 16.477588], [2.836, 2.836, 8.24886], [2.836369, 2.835366, 16.485816], [-0.000853, 5.676971, 4.131275], [0.0, 5.672, 12.37329], [0.001786, 5.677757, 20.56079], [2.836488, 2.820947, 4.112704], [2.836, 2.836, 12.37329], [2.82852, 2.849585, 20.591221], [2.877063, 5.418097, 2.067376], [2.86905, 5.457217, 10.311075], [2.862357, 5.450286, 18.550173], [5.6399, 2.751875, 2.029241], [5.639584, 2.695739, 10.311075], [5.644271, 2.707797, 18.538762], [2.799423, 0.212601, 6.17794], [2.80295, 0.214783, 14.435505], [0.034307, 2.977568, 6.18712], [0.032416, 2.976261, 14.435505], [0.024498, 2.918554, 22.701513], [1.156303, 1.700316, 24.447252], [1.078872, 1.781676, 32.305576], [1.056111, 1.820542, 40.366212], [3.974658, 1.148321, 25.007344], [3.904791, 1.152065, 32.963971], [3.879382, 1.194747, 41.029847], [3.875897, 1.060242, 0.354148], [1.749287, 4.585781, 24.522332], [1.710227, 4.620027, 32.559039], [1.683207, 4.658632, 40.614603], [4.559217, 3.965972, 25.219656], [4.536146, 3.990416, 33.217434], [4.507777, 4.032889, 41.283733], [4.484597, 3.996686, 0.317275], [0.383907, 0.269923, 26.758872], [0.355132, 0.349274, 34.786344], [0.33651, 0.387015, 42.851075], [2.358961, 2.871516, 26.84453], [2.345231, 2.881452, 34.852145], [2.311641, 2.940262, 42.916168], [1.243984, 1.689391, 29.124314], [1.213435, 1.738428, 37.168319], [1.189306, 1.788037, 45.226633], [4.020586, 1.310668, 28.535646], [3.985253, 1.346769, 36.580096], [3.953075, 1.394036, 44.594233], [1.634496, 4.421457, 28.997979], [1.606972, 4.46536, 37.004626], [1.564947, 4.499367, 45.098377], [4.404826, 4.026142, 28.385265], [4.37879, 4.073701, 36.416403], [4.343306, 4.127104, 44.497297], [5.281301, 5.660916, 22.65778], [5.247015, 5.416109, 30.752696], [5.237093, 5.462855, 38.798378], [5.187791, 5.579678, 46.868734], [3.280719, 2.883465, 30.688159], [3.246994, 2.930677, 38.732577], [3.256112, 2.904497, 46.792348], [-0.013871, 5.655992, 24.725079], [-0.028491, 5.722046, 32.761505], [-0.053066, 5.763689, 40.828191], [2.842825, 2.852313, 24.796626], [2.807509, 2.886046, 32.761505], [2.781375, 2.926895, 40.819148], [2.819542, 2.818592, -0.044005], [-0.015378, 5.691778, 28.753153], [-0.039887, 5.742065, 36.792361], [-0.067213, 5.801467, 44.86746], [2.825164, 2.873858, 28.771157], [2.796113, 2.906065, 36.792361], [2.774225, 2.935446, 44.840383], [2.84714, 5.530796, 26.808296], [2.833747, 5.554062, 34.821484], [2.80577, 5.586824, 42.879642], [-0.012305, 2.646429, 26.853833], [-0.036137, 2.729503, 34.87852], [-0.070642, 2.775856, 42.952527], [2.787763, 0.190623, 22.664735], [2.784982, 0.223248, 30.720489], [2.758478, 0.258067, 38.763238], [2.732854, 0.28066, 46.820601], [-0.015414, 3.04176, 30.655937], [-0.043638, 3.082626, 38.706202], [-0.035471, 3.193169, 46.77878]]}}, "run_times": ["r²SCAN relaxation of a strained layer in the DFT code, 4 runs (20 atoms): 45 to 135 s each on 16 vCPUs (AMD EPYC, Intel Xeon).", "r²SCAN bands and permittivity of a strained layer in the DFT code, 2 runs (20 atoms): 107 to 117 s each on 16 vCPUs (AMD EPYC, Intel Xeon).", "r²SCAN, HSE06, dielectric-dependent hybrid and spin–orbit levels of a strained layer in the DFT code, 2 runs (20 atoms): 240 to 322 s each on 16 vCPUs (Intel Xeon).", "r²SCAN relaxation of the superlattice (120 atoms): 349 s on 16 vCPUs (Intel Xeon)."]}